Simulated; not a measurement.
{"formula": "Cs7Co4F15", "space_group": "P2_1/c", "property": "magnetic ground state among collinear orders", "method": {"name": "r²SCAN+U (U = 2.3 eV on Co)", "program": "dft", "known_error": "On oxides and halides with a U in our tests, it told rightly whether a magnet has a net moment or is an antiferromagnet in 158 of 184, missed measured ordered moments by 0.3 μB on average, and gave an order to 10 of 11 that really have none. Its competing phases and elements may have used any of our builds. Put on one zero, their energies agreed within 0.13 meV per atom in nine of ten, but about one magnetic run in fifty ended in another state."}, "notes": ["The moments are spins alone, and a site's is that within a sphere whose radius is about 0.4 of its atom's shortest bond.", "A label such as Co1 counts that element's sites, in the structure's order.", "In our tests on five chlorides and bromides, the gap in r²SCAN with a U was up to 1.5 eV too narrow. We have tested no fluoride, whose gap may be several eV too narrow."], "caution": "Some of these results are doubtful; see the notes after them.", "values": {"magnetic_order": "antiferromagnetic", "kind_of_order_is_decided_in_this_method": true, "net_moment_μB_per_formula_unit": 0.0, "site_moments_μB": {"Co1": [2.61, -2.61], "Co2": [2.6, -2.6], "F2": [0.05, -0.05], "F3": [0.04, -0.04], "F5": [0.05, -0.05], "F6": [0.05, -0.05], "F7": [0.04, -0.04], "F8": [0.04, -0.04]}, "list_of_orders": [{"order": "spins opposed in none of the Co1–Co2 pairs at 2.82 Å, all at 4.11 Å, all of the Co1–Co1 pairs at 4.15 Å and all of the Co2–Co2 pairs at 6.66 Å", "energy_meV_per_magnetic_atom": -11.3}, {"order": "the ground state's order (spins opposed in none of the Co1–Co2 pairs at 2.82 Å, all at 4.11 Å, all of the Co1–Co1 pairs at 4.15 Å and none of the Co2–Co2 pairs at 6.66 Å)", "energy_meV_per_magnetic_atom": -11.3}, {"order": "spins opposed in 1/4 of the Co1–Co2 pairs at 2.82 Å, 3/4 at 4.11 Å, all of the Co1–Co1 pairs at 4.15 Å and half of the Co2–Co2 pairs at 6.66 Å", "energy_meV_per_magnetic_atom": -8.3}, {"order": "parallel spins", "energy_meV_per_magnetic_atom": 0}]}, "structure": {"cell": {"a": 7.899, "b": 10.956, "c": 11.605, "beta": 92.88}, "sites": [["Cs", "2a", 0, 0, 0], ["Cs", "4e", 0.1604, 0.1539, 0.3042], ["Cs", "4e", 0.33, 0.0037, 0.6661], ["Cs", "4e", 0.4975, 0.181, 0.0293], ["Co", "4e", 0.0764, 0.6632, 0.9283], ["Co", "4e", 0.2612, 0.6722, 0.727], ["F", "2c", 0, 0, 0.5], ["F", "4e", 0.0199, 0.6022, 0.7589], ["F", "4e", 0.1507, 0.2357, 0.5567], ["F", "4e", 0.1664, 0.7354, 0.0827], ["F", "4e", 0.1723, 0.6898, 0.3348], ["F", "4e", 0.3123, 0.5921, 0.8959], ["F", "4e", 0.3314, 0.5239, 0.6435], ["F", "4e", 0.4898, 0.7476, 0.7232]], "relaxed_in": "r²SCAN+U (U = 2.3 eV on Co)", "starting_structure": "a calculated one from the Materials Project"}, "ground_state": {"method": "r²SCAN+U", "program": "dft", "energy_above_hull_meV_per_atom": 0}, "notes_on_the_results": {"notes": ["By their coarse meshes of k-points, the list's energies can be several meV off.", "Spins are parallel out to 2.82 Å, and opposed in all of the Co1–Co2 pairs at 4.11 Å and in all of the Co1–Co1 pairs at 4.15 Å. The spins form alternating (111) layers, 1.9 to 3.6 Å apart. The pairs that F bridges at over 140° are Co–F–Co at 4.11 Å (173°) and 4.15 Å (180°), all opposed.", "This is the lowest state found from 54 collinear starts. The list's distances and energies, per Co, are from rougher runs with fewer k-points, on the structure relaxed from parallel spins. With the full k-points, and relaxed only where that promised a gain, this state lies 11.3 meV per Co below parallel spins. Relaxing this order promised next to no gain, so its structure is the one to which the parallel start relaxed. The list leaves out further states, from −7.7 up.", "The electrons with a U may settle in several states, and this is the lowest that a search found in this cell."]}}